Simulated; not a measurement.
{"formula": "Au2PdGa", "space_group": "Fmmm", "property": "orbital make-up of the electronic states", "method": {"name": "r²SCAN, with Löwdin's projections of the states", "program": "our DFT code", "known_error": "In our tests on 61 crystals, our DFT code and VASP agreed within 0.05 eV on a centre and 1 point on a share nine times in ten, but another choice of orbitals often changes a share by 10 to 60% of itself, and typically moves a centre by 0.1 eV, or by 0.3 for an early metal's d and 0.7 for a metal's p."}, "notes": ["Our DFT code projects the states on free atoms' orbitals, made orthogonal by Löwdin's method, and our own script averages over energy, so counts and shares are approximate.", "A shell's centre is the mean energy of the middle 80% of its filled states, over all its element's atoms, and its marks are the means around their 10% and 90% points. Its count includes its share of the bonds, so a formally empty shell has one too.", "Energies are from the Fermi level, and states are counted down to −12 eV, or −17 for Ga 4s and Ga 4p. A shell may have gaps between its marks, so its centre is a mean and needn't be a level. Weight in a distant band can pull a mark far out, and the centre too.", "Densities of states are of both spins, and are converged to about 5%, except beside narrow peaks and in dips. Those at the Fermi level are averaged over about 0.1 eV, so beside a steep edge they take in its tail.", "The rest of the states lies in shells that aren't named, such as most elements' outer s, or in no orbital, as between the atoms. Most metals' empty p shells aren't projected on, so their neighbours' counts and shares take in part of that weight.", "These states are calculated without spin–orbit coupling, which would split Au 5d."], "values": {"filled_shells": {"Au 5d": {"electrons_per_atom": 9.7, "centre_eV": -4.82, "lower_mark_eV": -6.4, "upper_mark_eV": -2.7}, "Pd 4d": {"electrons_per_atom": 9.4, "centre_eV": -2.98, "lower_mark_eV": -5.5, "upper_mark_eV": -1.5}, "Ga 4s": {"electrons_per_atom": 1.3, "centre_eV": -6.97, "lower_mark_eV": -9.6, "upper_mark_eV": -1.4}, "Ga 4p": {"electrons_per_atom": 2.3, "centre_eV": -4.43, "lower_mark_eV": -7.4, "upper_mark_eV": -0.7}}, "states_at_the_fermi_level_per_eV_per_atom": 0.31, "mean_states_per_eV_per_atom_in_ranges_from_the_fermi_level": {"−1.5 to 0 eV": 0.38, "−0.3 to 0 eV": 0.34, "0 to 0.3 eV": 0.28, "0 to 1.5 eV": 0.29}, "shares_at_the_fermi_level_percent": {"Ga 4p": 28, "Pd 4d": 23, "Au 5d": 16, "Ga 4s": 7, "the rest": 26}, "states_at_the_fermi_level_per_eV_per_atom_of_its_element": {"Au 5d": 0.097, "Pd 4d": 0.29, "Ga 4s": 0.091, "Ga 4p": 0.34}}, "structure": {"cell": {"a": 7.817, "b": 7.928, "c": 8.414}, "sites": [["Au", "8f", 0.25, 0.25, 0.25], ["Au", "8g", 0.1874, 0, 0], ["Pd", "8h", 0, 0.3131, 0], ["Ga", "8i", 0, 0, 0.2592]], "relaxed_in": "r²SCAN", "starting_structure": "a calculated one from the Alexandria database"}, "ground_state": {"method": "r²SCAN", "program": "our DFT code", "energy_above_hull_meV_per_atom": 48, "magnetic_order": "none"}, "notes_on_the_results": {"notes": ["Within 1.5 eV of the Fermi level the density of states, per eV and atom and averaged over about 0.1 eV, is highest (0.72) at −1.35 eV. Within 1.5 eV of the Fermi level it is lowest (0.20) at −0.70 eV."]}, "run_times": {"this_property": ["Our DFT code, r²SCAN single point with density of states (8 atoms, 9×9×9 k-mesh, 16×16×16 k-mesh for the density of states): 36 s on 16 vCPUs (AMD EPYC)."]}}